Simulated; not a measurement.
{"formula": "CdCoPuO6", "space_group": "P-31c", "property": "refractive index and optical absorption", "method": {"name": "r²SCAN+U by independent particles, moved to HSE06's gap, without excitons, local fields, phonons or spin–orbit coupling", "program": "dft", "known_error": "In our test on pyrite, in which so large a shift was set by d levels, this method put the edge of absorption over 1 eV too high."}, "notes": ["In a magnet one shift for all transitions is crude, and those within an ion's own shell, which colour many such crystals, are missing. With Pu, spin–orbit coupling could lower the edge by anything from almost nothing to about 1.2 eV, and no value from this spectrum is corrected for that. If p, d or f levels of Pu form a band edge, spin–orbit coupling mixes them, which can brighten a weak or forbidden transition, though not one that parity forbids. r²SCAN+U misplaces the f levels of Pu, so the transitions from or to them are unreliable.", "Spin–orbit coupling, which is left out, splits a partly filled f shell, and may change the gap and this spectrum markedly.", "The onsets share the error of HSE06's gap. We have no test on such magnets, and in our tests on four magnetic dioxides of actinides HSE06 missed the measured gap by 0.3 eV on average.", "The remaining notes are on the crystal's structure and ground state.", "A partly filled 5f shell has several states in r²SCAN, and a calculation can end in one that is up to 0.1 eV per atom above the lowest, with another gap and another ranking of the magnetic orders.", "r²SCAN puts the filled 5f levels of plutonium too high and the empty ones too low, so the real gap may be much wider than r²SCAN's, as it was by 1.5 to 2 eV in our tests of three dioxides.", "With spin–orbit coupling a gap in r²SCAN+U is usually too narrow, so it needn't be nearer the real one than the gap without.", "r²SCAN+U can choose the wrong magnetic order, or give one to a crystal that really has none."], "caution": "Some of these results are doubtful; see the notes after them.", "values": {"refractive_index_at_long_wavelengths": 2.46, "electronic_permittivity": 6.03, "refractive_index_at_589_nm": 2.66, "refractive_index_at_589_nm_by_polarisation": {"across c": 2.77, "along c": 2.44}, "birefringence_at_long_wavelengths": 0.269, "birefringence_at_589_nm": 0.323, "abbe_number": null, "onset_of_direct_absorption_at_1_per_μm_eV": 2.55, "onset_above_band_gap_eV": 0.13, "onset_of_direct_absorption_at_10_per_μm_eV": 2.79, "direct_absorption_at_589_nm_per_μm": 0, "efficiency_of_an_ideal_solar_cell_0.5_μm_thick_by_direct_absorption_percent": 11.4}, "structure": {"cell": {"a": 5.093, "c": 9.812}, "sites": [["Cd", "2b", 0, 0, 0], ["Co", "2c", "1/3", "2/3", 0.25], ["Pu", "2d", "2/3", "1/3", 0.25], ["O", "12i", 0.0141, 0.365, 0.141]], "relaxed_in": "r²SCAN+U (U = 2.3 eV on Co)", "starting_structure": "a calculated one from the Alexandria database"}, "ground_state": {"method": "r²SCAN+U", "program": "dft", "energy_above_hull_meV_per_atom": 53, "magnetic_order": "antiferromagnetic", "kind_of_order_is_decided_in_this_method": false}, "notes_on_the_results": {"notes": ["The shift to HSE06's gap, of 1.16 eV, is probably set by d or f levels. It would then be false for the other transitions, and this spectrum far from the real one.", "Every transition is moved up by 1.16 eV, which makes the least direct gap 2.42 eV, as in HSE06. That is also its band gap.", "The transition across r²SCAN+U's least direct gap, at Γ, is forbidden or nearly so: its Kane energy 2|p|²/m is under 0.01 eV. No transition at that point up to 3.0 eV higher has a mean Kane energy of 1 eV.", "The polarisations' onsets lie close together: their spread, from where one reaches 1 per μm to where all do, is 0.03 eV.", "Up to 9 eV, the mean ε₂, smoothed by 0.1 eV, has peaks of 3.7 at 3.7 eV, 7.1 at 4.5 eV and 6.9 at 6.2 eV.", "The mean index rises by 0.3137 from 656 to 486 nm, for an Abbe number of 5.3, which doesn't count, since the crystal absorbs at or near those wavelengths.", "Sunlight (AM1.5G) offers 7.2 mA/cm² above the band gap of 2.42 eV, of which a film 500 nm thick on a mirror, with no reflection at its front, absorbs 5.8. With only the radiative loss of a perfect absorber with that gap, a film's efficiency would be 11.4%.", "If this gap lies between the filled and the empty d levels of Co, HSE06 may overstate it, since in pyrite it sets such levels over 1 eV farther apart than GW does (Zhang and Jiang, 2021, Front. Chem. 9, 747972). The onsets would then be too high, and the index too low.", "The remaining notes are on the crystal's structure and ground state.", "The ground state's moments on plutonium are the spins alone, without the orbital moments that spin–orbit coupling brings. The real moments on plutonium, and their order, may be quite different, or they may vanish.", "The magnetic order is undecided, since the lowest states are too close to rank with confidence.", "The gap depends on the order: in r²SCAN+U and on the same k-points, another state, with a net moment of 1.0 μB per formula unit, has a gap that is 0.06 eV narrower."]}, "run_times": {"this_property": ["HSE06 single point with band energies (18 atoms, 48 k-points, bands at 2 k-points, spin-polarised): 2.6 min on 16 vCPUs (AMD EPYC).", "PBEsol+U single point, 2 runs (18 atoms, 12 k-points, spin-polarised): 18 to 21 s each on 4 vCPUs (Intel Xeon).", "PBEsol+U search for the lowest filling of the orbitals (18 atoms, 12 k-points, spin-polarised, light settings): 2.9 min on 4 vCPUs (Intel Xeon).", "HSE06 single point (18 atoms, 48 k-points, spin-polarised): 2.2 min on 16 vCPUs (Intel Xeon).", "r²SCAN+U single point with independent-particle optics, 2 runs (18 atoms, 256 k-points, spin-polarised): 2.1 min (1 k-point for the optics, 57 empty bands) and 17 min (84 empty bands, k·p interpolation between the k-points) on 16 vCPUs (Intel Xeon).", "Together these used 6.7 vCPU-hours."]}}